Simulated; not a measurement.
{"formula": "La2AgAs", "space_group": "Cmcm", "property": "relaxed structure and formation energy", "method": {"name": "r²SCAN+rVV10", "program": "dft"}, "notes": ["A learned potential took the relaxation's first steps, and DFT finished it. No distortion of lower symmetry was looked for, except any that an order of spins or orbitals brings, so the crystal may be unstable against one.", "The hull is built from a list of measured and predicted phases of these elements, in the same method. Most of those were relaxed by a learned potential and then loosely by DFT, which in a few left the potential's cell as it was.", "In our tests the cohesive energies of 22 transition metals missed by 0.4 eV per atom on average, and a compound carries its elements' errors in proportion.", "The states at the Fermi level are averaged over about 0.1 eV.", "A label such as La1 counts that element's sites, in the structure's order.", "The formation energy is relative to double hcp La, fcc Ag and grey As.", "Our list of phases has no other structure of this formula, so none was compared."], "caution": "Some of these results are doubtful; see the notes after them.", "structure": {"cell": {"a": 4.166, "b": 19.439, "c": 5.895}, "sites": [["La", "4c", 0, 0.0785, 0.25], ["La", "4c", 0, 0.302, 0.25], ["Ag", "4c", 0, 0.4613, 0.25], ["As", "4c", 0, 0.6901, 0.25]], "relaxed_in": "r²SCAN+rVV10", "before_relaxation": {"source": "a calculated one from the Open Quantum Materials Database", "space_group": "Cmcm", "cell": {"a": 4.146, "b": 19.708, "c": 5.895}, "sites": [["La", "4c", 0, 0.0794, 0.25], ["La", "4c", 0, 0.3006, 0.25], ["Ag", "4c", 0, 0.4594, 0.25], ["As", "4c", 0, 0.6896, 0.25]]}}, "values": {"formation_energy_eV_per_atom": -0.92, "energy_above_hull_meV_per_atom": 118, "cohesive_energy_eV_per_atom": 4.59, "band_gap_eV": 0.0, "states_at_fermi_level_per_eV_per_atom": 0.52, "unenhanced_sommerfeld_coefficient_mJ_per_K2_per_mol_of_atoms": 1.23, "density_g_per_cm3": 6.41, "volume_Å3_per_atom": 29.84, "magnetic_order": "ferromagnetic", "kind_of_order_is_decided_in_this_method": false, "net_moment_μB_per_formula_unit": 0.28, "dimensions_of_bonding": 3, "is_polar": false, "nearest_neighbours_Å": {"La–As": 2.95, "La–Ag": 3.09}, "neighbours": {"La1": "2 As at 3.01 Å and 6 Ag (2 at 3.09 and 4 at 3.69 Å)", "La2": "4 As (2 at 2.95 and 2 at 3.01 Å) and 1 Ag at 3.10 Å [LaAs₄, with angles of 88, 92 and 174°]", "Ag": "7 La (2 at 3.09, 1 at 3.10 and 4 at 3.69 Å) and 2 Ag at 3.31 Å", "As": "6 La (2 at 2.95 and 4 at 3.01 Å) [AsLa₆ octahedron]"}, "lowest_mixture_of_other_formulas": [{"formula": "LaAg", "space_group": "Pm-3m", "share_of_atoms": 0.5, "formation_energy_eV_per_atom": -0.242, "structure_is_from": "the Materials Project"}, {"formula": "LaAs", "space_group": "Fm-3m", "share_of_atoms": 0.5, "formation_energy_eV_per_atom": -1.834, "structure_is_from": "the Materials Project"}], "energy_above_that_mixture_meV_per_atom": 118}, "notes_on_the_results": {"notes": ["Through its 2 As, La1 shares an edge with 1 La, and corners with 8 La (La–As–La 88 to 180°). Through its 4 As, La2 shares edges with 5 La, and corners with 10 La (La–As–La 88 to 180°). That count leaves out Ag.", "The magnetic order is undecided, since a rougher run with opposed spins, which are slight within the atomic spheres, ended near or below parallel spins and wasn't followed up. DFT often gives a metal weak moments that the real one lacks, so this one's may not be real."], "on_the_method": {"known_error": "On compounds with a large volume per atom in our tests, it missed measured formation enthalpies by 0.06 eV per atom and volumes by 1.7% on average. Its competing phases and elements may have used any of our builds. Put on one zero, their energies agreed within 0.13 meV per atom in nine of ten, but about one magnetic run in fifty ended in another state."}}, "run_times": {"relaxation_and_ground_state": ["The learned potential PET-MAD, first guess at the structure, which DFT may not use (8 atoms): 12 s on 4 vCPUs (AMD EPYC).", "r²SCAN+rVV10 single point, 9 runs (8 atoms): from 14 s (162 k-points, light settings) to 53 s (162 k-points, spin-polarised, light settings) on 4 vCPUs, summing to 5.5 min.", "r²SCAN+rVV10 single point, 3 runs (spin-polarised): from 16 s (16 atoms, 72 k-points, light settings) to 35 s (16 atoms, 80 k-points, light settings) on 16 vCPUs (AMD EPYC), summing to 69 s.", "r²SCAN+rVV10 relaxation (8 atoms, 200 k-points, spin-polarised, 5 steps): 22 s on 16 vCPUs (AMD EPYC).", "r²SCAN+rVV10 single point with band energies (8 atoms, 400 k-points, bands at 186 k-points, spin-polarised): 60 s on 16 vCPUs (Intel Xeon).", "Together these used 63 vCPU-minutes."]}}